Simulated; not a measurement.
{"formula": "Ni6GeSi", "space_group": "P4/mmm", "property": "band gap", "method": {"name": "HSE06, without phonons or spin–orbit coupling", "program": "dft", "known_error": "In our tests HSE06 closed several narrow gaps, of up to 0.3 eV, and an optical one of 0.75 eV. A zero can also be false where the real crystal has a lower symmetry."}, "structure": {"cell": {"a": 3.499, "c": 6.998}, "sites": [["Ni", "1a", 0, 0, 0], ["Ni", "1b", 0, 0, 0.5], ["Ni", "4i", 0, 0.5, 0.2567], ["Ge", "1c", 0.5, 0.5, 0], ["Si", "1d", 0.5, 0.5, 0.5]], "relaxed_in": "r²SCAN", "starting_structure": "a calculated one from the Materials Project"}, "values": {"band_gap_eV": 0.0}, "ground_state": {"method": "r²SCAN", "program": "dft", "energy_above_hull_meV_per_atom": 0, "band_gap_eV": 0.0, "magnetic_order": "none"}, "run_times": {"this_property": ["HSE06 single point with band energies (8 atoms, 216 k-points, bands at 4 k-points): 15 s on 16 vCPUs (AMD EPYC)."]}}